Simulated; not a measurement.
{"material": "amorphous Zr₄₆Hf₂₄Ti₁₆Lu₁₄ oxide", "nominal_atomic_percent": {"Hf": 8.19, "Lu": 4.78, "O": 65.87, "Ti": 5.46, "Zr": 15.7}, "how_its_cells_were_made": "The learned potential PET-MAD-S 1.6 cooled 6 melts of about 100 atoms (starting temperature 3800 to 4500 K) at 84 to 98 K/ps, with its pressure corrected to DFT's, to 45% of their starting temperature, and then to 300 K in a few ps. VASP, in r²SCAN+rVV10 without spin, then relaxed each glass's atoms and volume at 0 K. Springs kept the hot anions from pairing. So fast a quench leaves more disorder than a real glass has, and the composition may really crystallise or unmix.", "cell": "Number 2 of 6. One cell's values scatter about the glass's.", "atoms_in_the_cell": {"Hf": 8, "Lu": 6, "O": 65, "Ti": 5, "Zr": 15}, "structure": {"method": "A learned potential's quench, last relaxed in r²SCAN+rVV10 by our DFT code.", "cubic_cell_side_angstrom": 10.647, "positions_angstrom": {"Hf": [[0.26, 6.84, 5.76], [1.14, 8.07, 0.02], [8.38, 1.85, 1.37], [1.62, 1.74, 6.41], [2.77, 0.79, 9.48], [7.08, 1.83, 6.82], [9.45, 6.51, 8.87], [1.34, 4.21, 3.69]], "Lu": [[7.38, 3.83, 9.69], [6.75, 5.11, 6.36], [6.25, 10.64, 4.0], [3.89, 5.67, 1.05], [9.04, 9.16, 1.6], [1.42, 0.64, 2.05]], "O": [[2.38, 6.48, 10.17], [10.58, 5.11, 9.92], [2.08, 7.76, 6.15], [8.18, 7.23, 2.46], [5.74, 6.97, 5.93], [6.66, 8.57, 8.0], [4.28, 2.04, 9.74], [5.59, 6.45, 2.12], [8.16, 3.05, 3.08], [10.27, 1.9, 2.13], [4.77, 4.52, 5.51], [5.26, 10.17, 10.05], [8.19, 3.21, 5.75], [10.4, 8.9, 5.95], [1.02, 0.28, 8.17], [4.04, 7.94, 7.76], [9.36, 2.84, 10.47], [3.95, 7.15, 4.18], [2.86, 5.09, 7.69], [8.96, 10.01, 8.28], [0.68, 7.68, 3.86], [8.84, 0.25, 0.11], [1.93, 10.49, 5.89], [5.24, 5.62, 7.95], [2.42, 9.37, 9.81], [2.9, 7.9, 1.44], [8.05, 1.75, 8.64], [1.02, 1.48, 10.46], [5.07, 7.38, 10.46], [2.24, 5.69, 2.52], [7.38, 6.38, 9.41], [6.26, 0.21, 7.61], [2.27, 3.92, 10.05], [3.57, 10.47, 7.8], [7.85, 4.93, 1.03], [4.47, 3.91, 2.37], [1.95, 2.92, 2.12], [5.55, 9.14, 2.57], [0.3, 5.57, 7.44], [2.85, 2.34, 7.77], [4.93, 9.64, 5.4], [8.51, 4.67, 7.97], [10.0, 5.25, 4.8], [7.2, 5.59, 4.3], [10.5, 4.58, 2.29], [5.11, 4.34, 10.37], [6.08, 3.31, 7.8], [2.39, 9.52, 3.34], [7.44, 8.79, 4.73], [1.94, 5.48, 5.14], [8.14, 0.34, 2.78], [0.19, 2.74, 5.05], [0.07, 0.19, 3.88], [0.47, 9.52, 1.25], [0.62, 7.8, 8.64], [7.36, 8.82, 0.28], [9.74, 7.54, 0.04], [5.76, 1.78, 5.29], [5.13, 1.44, 2.8], [8.31, 0.53, 5.62], [3.36, 0.51, 0.95], [8.93, 7.11, 6.9], [6.65, 2.16, 0.41], [2.67, 2.65, 4.8], [0.03, 2.5, 7.62]], "Ti": [[5.6, 7.2, 8.71], [2.45, 7.45, 3.2], [1.61, 5.31, 9.04], [1.06, 9.54, 4.58], [5.01, 9.56, 7.12]], "Zr": [[1.96, 9.1, 7.67], [3.75, 6.3, 6.16], [4.22, 3.74, 8.57], [7.04, 6.84, 0.77], [9.25, 1.68, 4.19], [9.98, 1.1, 9.12], [0.54, 3.46, 0.65], [8.6, 5.14, 2.92], [4.41, 9.3, 0.96], [4.55, 2.98, 4.22], [4.75, 2.38, 1.06], [6.12, 7.37, 3.95], [8.44, 9.07, 6.49], [9.86, 4.01, 6.59], [7.19, 10.29, 9.47]]}}, "density": {"method": "The volume that VASP's r²SCAN+rVV10 gave after the learned potential's quench.", "known_error": "It was 4% from the measured density (root mean square) in 45 oxide glasses and dense films.", "g_per_cm3": 7.05}, "thermal_conductivity": {"method": "Calculated by the harmonic theory of Allen and Feldman, in r²SCAN+rVV10 without spin, by our plane-wave PAW DFT code. That relaxed the cell's atoms again at its volume, to 0.003 eV/Å, and found its force constants by perturbation theory, at 500 eV and Γ. They were interpolated to 4×4×4 wavevectors, with the long-ranged forces of the Born charges. A mode's diffusivity sums its couplings to the others by the heat flux, and we gave that sum's delta function a Gaussian's standard deviation of 1.1 meV, which is four spacings of the lower half of the modes. The modes have Bose–Einstein statistics, and the structure is frozen at every temperature. Anharmonicity, the long free paths of sound waves, any electrons' heat and a film's interfaces are left out.", "known_error": "It usually reads low, and it failed its check on films. For about 55 bulk oxide glasses at room temperature, it gave a median 0.8 of the measured value, and 0.65 to 1.1 for eight in ten. About a quarter of those were measured as diffusivities, which we multiplied by our own heat capacities. For 19 oxide and nitride films the median was 0.8 too, but that range was 0.5 to 1.6, and it predicted the changes between one laboratory's films no better than assuming none. In–Zn and In–Ga–Zn oxides read 0.45 to 0.75, and no oxide of Hf or Zr could be checked. Other temperatures are nearly unchecked, and the cold values can be much lower still, as Si₃N₄'s was at 100 K.", "at_300_k_w_per_m_k": 0.927, "along_x_y_and_z_at_300_k_w_per_m_k": [0.891, 0.892, 0.998], "by_temperature_w_per_m_k": {"100 K": 0.441, "150 K": 0.626, "200 K": 0.762, "250 K": 0.858, "300 K": 0.927, "400 K": 1.01, "500 K": 1.06, "600 K": 1.09}}, "dielectric_response": {"method": "Perturbation theory in r²SCAN+rVV10 by our DFT code, on a shifted 2×2×2 mesh, with the ions' part from the harmonic modes at Γ. One soft mode can dominate that part in a cell.", "known_error": "These weren't themselves checked against measurements. In 356 oxide cells both constants were a median 2% above those of a method in VASP, whose static constant erred by about 25% against measured oxides. That one was 1.6 to 1.8 times too high for five of nine films with much La or Zr, and only 0.4 to 0.6 of the four highest measured constants, those of Nb₂O₅, SrTa₂O₆, LaLuO₃ and a bismuth borate.", "electronic_dielectric_constant": 4.66, "static_dielectric_constant": 21.5, "mean_born_charges_e": {"Hf": 5.07, "Lu": 3.91, "O": -2.54, "Ti": 4.53, "Zr": 5.21}}, "run_times": ["r²SCAN+rVV10 relaxation, perturbation theory with a field and Allen–Feldman sums in our DFT code (99 atoms): 805 s on 16 vCPUs (AMD EPYC)."]}